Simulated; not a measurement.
{"formula": "ScHfAu2Ga2", "space_group": "P-6m2", "property": "electric field gradients and quadrupole couplings", "method": {"name": "r²SCAN", "program": "dft", "known_error": "These runs use's own PAW data, which differ from the ground state's."}, "notes": ["The gradients are for atoms at rest. Vzz is the tensor's principal value of largest size. A coupling is the size of eQVzz/h, for the isotope's tabulated quadrupole moment Q (Stone, IAEA, INDC(NDS)-0833, 2021).", "Spin–orbit coupling is left out, which can move the gradients at and beside Hf and Au. In our tests it moved some heavy elements' by next to nothing, and Bi's in Bi₂Se₃ by over half."], "caution": "Some of these results are doubtful; see the notes after them.", "structure": {"cell": {"a": 4.371, "c": 6.578}, "sites": [["Sc", "1a", 0, 0, 0], ["Hf", "1b", 0, 0, 0.5], ["Au", "2h", "1/3", "2/3", 0.2296], ["Ga", "2i", "2/3", "1/3", 0.2891]], "relaxed_in": "r²SCAN", "starting_structure": "a calculated one from the Open Quantum Materials Database"}, "values": {"sites": {"Sc": {"Vzz_1e21_V_per_m2": -2.54, "asymmetry": 0.0, "isotope": "45Sc", "quadrupole_coupling_size_MHz": 13.5, "highest_NQR_line_MHz": 2.89}, "Hf": {"Vzz_1e21_V_per_m2": -7.39, "asymmetry": 0.0, "isotope": "177Hf", "quadrupole_coupling_size_MHz": 602, "highest_NQR_line_MHz": 129}, "Au": {"Vzz_1e21_V_per_m2": 22.8, "asymmetry": 0.0, "Vzz_axis": "along c", "isotope": "197Au", "quadrupole_coupling_size_MHz": 302, "highest_NQR_line_MHz": 151}, "Ga": {"Vzz_1e21_V_per_m2": 7.19, "asymmetry": 0.0, "isotope": "69Ga", "quadrupole_coupling_size_MHz": 29.7, "highest_NQR_line_MHz": 14.9}}}, "ground_state": {"method": "r²SCAN", "program": "dft", "energy_above_hull_meV_per_atom": null, "magnetic_order": "none"}, "notes_on_the_results": {"notes": ["By Löwdin's projections in the DFT code, Au's d orbitals hold 9.53 electrons, and dxy + dx²−y² − (dxz + dyz)/2 − dz² is −0.09, with z along the axis of Vzz. These counts move charge from anions to cations, so they compare only between sites with like neighbours, and to about 0.03 electron. A positive imbalance makes Vzz more positive, but uneven p orbitals, which aren't counted, often outweigh it.", "The gradient at Au is less sure than the known error says. Those of linear gold(I) were 11 to 38% too small, and those of square-planar gold(III) up to 1.9 mm/s off, most of all where the measured one is near zero.", "At Sc, Hf and Ga, a coarser mesh of k-points may change the gradient by up to a quarter, or by 0.04 × 10²¹ V/m² where it is small.", "The remaining notes are on the crystal's structure and ground state.", "We don't give the energy above the hull, which is in doubt."]}, "run_times": {"this_property": ["r²SCAN single point with electric field gradients (6 atoms, 4,693 k-points): 89 s on 4 vCPUs (Intel Xeon).", "r²SCAN single point with electric field gradients on a coarser k-mesh as a check (6 atoms, 2,250 k-points): 24 s on 4 vCPUs (Intel Xeon).", "r²SCAN single point (6 atoms, 968 k-points): 30 s on 4 vCPUs (AMD EPYC).", "Together these used 9.5 vCPU-minutes."]}}